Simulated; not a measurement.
{"formula": "Sr2Zn2In", "space_group": "Cmmm", "property": "optical response and colour of a metal", "method": {"name": "r²SCAN", "program": "dft", "known_error": "In our tests on 21 metals, its reflectance near 633 nm missed the measured one by 4 percentage points in the median, but by 19 to 28 in copper, TiN and AuAl₂, and in an earlier test by 38 in VN."}, "notes": ["The spectrum is that of independent particles, without local fields or spin–orbit coupling. The free electrons' damping isn't calculated, but taken as 0.1 eV. The transitions between bands are smeared by 0.1 eV, and their lifetimes, which would smooth peaks and dips, are left out.", "A reflectance is a flat surface's at normal incidence, and the colour is that of its mirror reflection in daylight. They and ε are means over polarisations. The film is free-standing and has that mean ε, and the sunlight is AM1.5G. The sphere is far smaller than the wavelength, and a value for a range is a mean over photon energy. The dip is the lowest clear local minimum from 390 to 750 nm, and its place is only rough.", "The lowest plasmon is taken as the first energy at which ε₁ rises through zero with an ε₂ under 2, or under 5 if that zero is sharp. The strongest peak of energy loss can lie far higher. Over 8 eV ε₁ often grazes zero, so the plasmon can be many eV wide, and another zero could have counted. Its energy hasn't been tested against measurement."], "caution": "The crystal's structure or ground state is in some doubt; see the notes after the results.", "values": {"unscreened_plasma_energy_of_free_electrons_eV": 4.87, "least_unscreened_plasma_energy_over_polarisations_eV": 2.89, "polarisation_of_plasmon_and_onset": "along c", "lowest_plasmon_eV": 10.41, "interband_onset_eV": null, "reflectance_percent": {"450 nm": 54, "550 nm": 49, "633 nm": 59, "650 nm": 61}, "permittivity_at_633_nm": {"ε1": -6.3, "ε2": 8.0}, "dip_in_reflectance": {"wavelength_nm": 510, "reflectance_percent": 45}, "interband_ε2": {"0.5 eV": 41, "0.75 eV": 59, "1 eV": 38, "1.25 eV": 17, "1.5 eV": 9.5, "2 eV": 7.7, "3 eV": 6.7, "5 eV": 3.4}, "plasmonic_quality_−ε1/ε2_at_633_nm": 0.79, "colour_CIELAB": {"L*": 76, "a*": 9, "b*": -1, "C*": 9}, "sunlight_absorbed_by_an_opaque_piece_percent": 32, "daylight_through_a_10_nm_film_percent": 44, "width_of_hyperbolic_range_eV": 0.0, "absorption_of_a_small_sphere_in_water_um2_per_um3": {"400 to 700 nm": 30, "700 to 1350 nm": 5.6}, "mean_interband_ε2_from_800_to_2500_nm": 34}, "structure": {"cell": {"a": 4.481, "b": 14.988, "c": 4.184}, "sites": [["Sr", "4i", 0, 0.1239, 0], ["Zn", "4j", 0, 0.2935, 0.5], ["In", "2c", 0.5, 0, 0.5]], "relaxed_in": "r²SCAN", "starting_structure": "a calculated one from the Alexandria database"}, "ground_state": {"method": "r²SCAN", "program": "dft", "energy_above_hull_meV_per_atom": 27, "magnetic_order": "none"}, "notes_on_the_results": {"notes": ["The free electrons' plasma energy is 4.87 eV (5.6 along a, 2.9 along b and 5.6 along c). The plasmon is given for light polarised along c, where the crystal conducts best. That polarisation's ε₁ first rises through zero at 2.44 eV, but with an ε₂ of 5.7 that is too damped to count as a plasmon. The lowest zero that is sharp, or has little loss, is the plasmon at 10.41 eV.", "Up to 8 eV, the mean ε₂ of the transitions between bands has local peaks of 59 at 0.8 eV and 10 at 2.6 eV. For light polarised along c, the ε₂ of the transitions between bands is already over 1 at 0.3 eV, the lowest energy that is looked at, so no onset is given. A clear window, in which it stays under 1 just above the plasmon, is looked for only where the plasmon lies under 5 eV.", "At 633 nm, by axis, ε is −5.8 + 7.7i along a, −9.5 + 11i along b and −3.7 + 5.4i along c. Depending on the polarisation, it reflects 59% along a, 66% along b and 52% along c, a contrast of 14 points.", "Between 0.5 and 5 eV, a small sphere of it in water absorbs with its most prominent peak at 2.25 eV, where its cross-section for each volume is 31 μm² per μm³ and ε is −1.9 + 5.4i for the polarisation that absorbs most. By 5 eV that cross-section has risen further, to 121. The sphere's plasmon needs ε₁ near −3.5 and a small ε₂.", "From 0.31 eV to 0.86 eV, ε₁ is negative for one polarisation and positive for another, and that is the widest of several such stretches. But to count as hyperbolic it has to be larger in size than ε₂ in both, and no such range is 0.05 eV wide. Within that stretch it comes nearest at 0.60 eV, where ε is −53 + 58i along a, 39 + 81i along b and −73 + 39i along c.", "The remaining notes are on the crystal's structure and ground state.", "Another structure of this formula, one from Alexandria in space group C2/c, lies 22 meV per atom below the crystal."]}, "run_times": {"this_property": ["r²SCAN single point with independent-particle optics (5 atoms, 448 k-points, 112-point k-mesh for the optics, 80 bands, k·p interpolation between the k-points): 50 s on 4 vCPUs (AMD EPYC)."]}}